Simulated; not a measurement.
{"formula": "AgCuAl2Se4", "space_group": "I-42m", "property": "Pockels effect", "method": {"name": "r²SCAN perturbation theory for χ⁽²⁾, the Raman tensors, the Born charges and the vibrations at Γ, in a clamped cell at 0 K and at low optical frequency", "program": "The DFT code for the response and the vibrations for the crystal's structure, with our own scripts for combining those by Veithen, Gonze and Ghosez's formula", "known_error": "In our tests on three crystals whose gaps in r²SCAN are under 1.5 eV, CdSe's r was 0.9 times the measured one, GaAs's 1.4 times, and CuCl's had the wrong sign."}, "notes": ["r is in Voigt's notation, with x, y and z along a, b and c. Symmetry gives the entries that aren't listed, and all change sign in the inverted crystal.", "Each largest value is over all polarisations of the light and directions of the field. The field's sense, which isn't given, is the one that makes r positive, and its parts' signs follow that.", "A field E changes the refractive index n by −n³rE/2.", "Copper's filled 3d levels lie too high in r²SCAN, which often makes the gap far too narrow, so the electrons' response may be several times too large.", "A direction in square brackets is a lattice vector's.", "The remaining notes are on the crystal's structure and ground state.", "r²SCAN puts Cu's and Ag's filled d levels too high, so such a compound's gap is typically 0.6 to 1.1 eV too narrow, and can close."], "values": {"largest_r_pm_per_V": 0.17, "largest_n3r_pm_per_V": 2.82, "largest_n3r_over_the_permittivity_along_the_field_pm_per_V": 0.34, "of_the_largest_r": {"light_polarised": "along [110]", "field": "along c", "electrons_part_pm_per_V": 0.42, "ions_part_pm_per_V": -0.25, "clamped_permittivity_along_the_field": 8.33, "vibrations_that_give_most": [{"frequency_cm-1": 146, "part_pm_per_V": -0.26, "kinetic_energy": "39% on Cu, 33% on Se and 26% on Ag"}, {"frequency_cm-1": 385, "part_pm_per_V": 0.08, "kinetic_energy": "87% on Al and 13% on Se"}, {"frequency_cm-1": 57, "part_pm_per_V": -0.06, "kinetic_energy": "49% on Ag, 26% on Cu and 25% on Se"}]}, "r_pm_per_V": {"r63": -0.17, "r41": 0.09}, "electrons_parts_pm_per_V": {"r63": -0.42, "r41": -0.4}, "ions_parts_pm_per_V": {"r63": 0.25, "r41": 0.49}, "refractive_indices_for_light_polarised": {"across c": 2.549, "along c": 2.621}}, "structure": {"cell": {"a": 5.595, "c": 11.775}, "sites": [["Ag", "2a", 0, 0, 0], ["Cu", "2b", 0, 0, 0.5], ["Al", "4d", 0, 0.5, 0.25], ["Se", "8i", 0.2346, 0.2346, 0.368]], "relaxed_in": "r²SCAN", "starting_structure": "a calculated one from the Alexandria database"}, "ground_state": {"method": "r²SCAN", "program": "dft", "energy_above_hull_meV_per_atom": 34, "magnetic_order": "none"}, "notes_on_the_results": {"notes": ["The electrons' response keeps r²SCAN's own gap, which is about 1.1 eV on its k-mesh, though a mesh can miss the band edges. The cell is clamped, as above its acoustic resonances, so the part that a piezoelectric strain adds is left out.", "The product n³r is largest for about the same light and field as r.", "The ratio of n³r to the clamped permittivity along the field is largest for about the same light and field as r.", "The structure was relaxed with older ones."]}, "run_times": {"this_property": ["r²SCAN DFPT Γ-point phonons, permittivity and Born charges with their ground state (8 atoms, 147 k-points, further k-points of its own for the field's response): 86 s on 16 vCPUs (Intel Xeon).", "r²SCAN DFPT Raman tensors and χ⁽²⁾ with their ground state (8 atoms, 4×4×4 k-mesh, further k-points of its own for the field's response): 7.8 min on 16 vCPUs (Intel Xeon).", "Together these used 2.5 vCPU-hours."]}}